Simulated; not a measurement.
{"formula": "Cu2MgSiSe4", "space_group": "Pmn2_1", "property": "Seebeck coefficient against doping and temperature", "of": {"carriers": "electrons"}, "method": {"name": "Boltzmann equation at a constant relaxation time, on r²SCAN's bands with spin–orbit coupling", "program": "The DFT code and BoltzTraP2 26.3.1"}, "notes": ["BoltzTraP2 interpolated the bands from 113 k-points that symmetry leaves distinct, and misses further points near the edges by about 2 meV.", "Each mass is that of one parabolic band with as many electrons and the same conductivity or Seebeck coefficient.", "The values without an axis are for grains of all orientations side by side.", "While one sign of carrier conducts, the coefficient depends on how the relaxation time changes with energy, and not on its length. The second set of values has scattering in proportion to the density of states, which in doped crystals missed measurements by more, nearly always falling short, and sometimes had the wrong sign.", "Doping only moves the Fermi level in the static crystal's bands, which is crude at 10²¹ per cm³. Phonon drag and polarons are left out, and whether the crystal can be so doped or so heated isn't calculated.", "The remaining notes are on the crystal's structure and ground state.", "r²SCAN puts Cu's and Ag's filled d levels too high, so such a compound's gap is typically 0.6 to 1.1 eV too narrow, and can close."], "caution": "Some of these results are doubtful; see the notes after them.", "structure": {"cell": {"a": 7.955, "b": 6.782, "c": 6.514}, "sites": [["Cu", "4b", 0.2474, 0.177, 0], ["Mg", "2a", 0, 0.3461, 0.4889], ["Si", "2a", 0, 0.6764, 0.9913], ["Se", "2a", 0, 0.3533, 0.8868], ["Se", "2a", 0, 0.6967, 0.344], ["Se", "4b", 0.2315, 0.8409, 0.8678]], "relaxed_in": "r²SCAN", "starting_structure": "a measured one from the Crystallography Open Database"}, "values": {"net_doping_per_cm3": [1e+18, 1e+19, 1e+20, 1e+21], "seebeck_coefficient_microvolt_per_K": {"300 K": [-272, -106, -40, null], "600 K": [-367, -185, -93, null], "900 K": [-452, -266, -150, -98]}, "seebeck_coefficient_with_scattering_by_density_of_states_microvolt_per_K": {"300 K": [-220, -67, 27, null], "600 K": [-306, -124, 11, null], "900 K": [-366, -176, -22, 71]}, "seebeck_coefficient_by_axis_microvolt_per_K": {"a": {"300 K": [-273, -108, -47, null], "600 K": [-372, -191, -113, null], "900 K": [-471, -287, -181, -119]}, "b": {"300 K": [-271, -106, -32, null], "600 K": [-364, -180, -69, null], "900 K": [-436, -247, -113, -58]}, "c": {"300 K": [-271, -105, -41, null], "600 K": [-366, -182, -89, null], "900 K": [-447, -260, -139, -78]}}, "conductivity_over_relaxation_time_1e18_per_ohm_m_s": {"300 K": [0.15, 1.4, 9.6, null], "600 K": [0.14, 1.3, 8.6, null], "900 K": [0.11, 1.0, 7.1, 33]}, "conductivity_over_relaxation_time_by_axis_1e18_per_ohm_m_s": {"a": {"300 K": [0.15, 1.4, 11, null], "600 K": [0.14, 1.3, 10, null], "900 K": [0.12, 1.1, 8.7, 54]}, "b": {"300 K": [0.14, 1.3, 8.2, null], "600 K": [0.12, 1.2, 7.0, null], "900 K": [0.095, 0.89, 5.5, 16]}, "c": {"300 K": [0.16, 1.5, 9.8, null], "600 K": [0.14, 1.3, 8.7, null], "900 K": [0.11, 1.1, 7.1, 28]}}, "undoped_seebeck_coefficient_microvolt_per_K": {"900 K": -561}, "undoped_seebeck_coefficient_with_scattering_by_density_of_states_microvolt_per_K": {"900 K": -733}, "undoped_seebeck_coefficient_by_axis_microvolt_per_K": {"a": {"900 K": -406}, "b": {"900 K": -697}, "c": {"900 K": -642}}, "undoped_conductivity_over_relaxation_time_1e18_per_ohm_m_s": {"900 K": 0.0015}, "undoped_conductivity_over_relaxation_time_by_axis_1e18_per_ohm_m_s": {"a": {"900 K": 0.0018}, "b": {"900 K": 0.0012}, "c": {"900 K": 0.0015}}, "undoped_carriers_of_each_sign_per_cm3": {"900 K": 1.2e+16}, "fermi_level_above_the_conduction_band_bottom_eV": {"300 K": [-0.01, 0.08, 0.34, null], "600 K": [-0.09, 0.05, 0.29, null], "900 K": [-0.2, -0.01, 0.23, 0.5]}, "conductivity_mass_in_electron_masses": {"300 K": [0.19, 0.2, 0.29, null], "600 K": [0.21, 0.22, 0.33, null], "900 K": [0.26, 0.27, 0.4, 0.87]}, "seebeck_mass_in_electron_masses": {"300 K": [0.17, 0.18, 0.29, null], "600 K": [0.19, 0.19, 0.35, null], "900 K": [0.24, 0.26, 0.44, 1.2]}, "highest_power_factor_over_relaxation_time_1e10_W_per_m_K2_s": {"300 K": 6.9, "600 K": 20, "900 K": 31}, "doping_at_that_power_factor_per_cm3": {"300 K": 6e+20, "600 K": 8e+20, "900 K": 8e+20}, "seebeck_coefficient_at_that_power_factor_microvolt_per_K": {"300 K": -50, "600 K": -82, "900 K": -104}, "with_a_coefficient_of_at_least_100_microvolt_per_K": {"highest_power_factor_over_relaxation_time_1e10_W_per_m_K2_s": {"300 K": 1.6, "600 K": 5.4}, "doping_at_that_power_factor_per_cm3": {"300 K": 6e+18, "600 K": 5e+19}, "seebeck_coefficient_at_that_power_factor_microvolt_per_K": {"300 K": -136, "600 K": -100}}, "gap_of_these_bands_eV": 1.33}, "ground_state": {"method": "r²SCAN", "program": "dft", "energy_above_hull_meV_per_atom": 14, "magnetic_order": "none"}, "notes_on_the_results": {"notes": ["The bands have a gap of 1.33 eV, against a gap of 1.34 eV without spin–orbit coupling.", "Within 0.3 eV of their bottom, the conduction bands have minima at Γ (one valley).", "The undoped values hang on the gap, and the coefficient above all on the assumption that electrons and holes have the same relaxation time. At 900 K they hold only for a perfect crystal, since a real one's defects can outnumber so few carriers. At 300 and 600 K the gap is too wide for the sums to give them.", "A null Seebeck coefficient at one doping is where the Fermi level would lie over 0.5 eV beyond the gap, which wasn't calculated.", "The highest power factor is sought among the dopings of 10¹⁷ to 10²¹ per cm³ that give the coefficient the carriers' own sign, and leave the Fermi level within 0.5 eV of the gap. At 300 and 600 K it is still rising at one of those limits. At 300 and 600 K its coefficient is under 100 μV/K in size, so the carriers' own conduction of heat would leave a poor thermoelectric."], "on_the_method": {"known_error": "In our only tests with gaps over 1 eV in r²SCAN, on three oxides and TiCoSb, whose gaps reach 2.2 eV, it fell short of all 14 measured coefficients, typically by a third."}}, "run_times": {"this_property": ["r²SCAN+SOC single point with band energies, 4 runs (16 atoms, 36 k-points): from 32 s (bands at 4 k-points) to 88 s (bands at 75 k-points) on 16 vCPUs (AMD EPYC), summing to 3.9 min.", "BoltzTraP2, band interpolation and Boltzmann transport (16 atoms, 24 bands, 113 irreducible k-points): 11 s on 4 vCPUs (AMD EPYC).", "BoltzTraP2, band interpolation and search for valleys (16 atoms, 24 bands, 113 irreducible k-points): 7 s on 4 vCPUs (AMD EPYC).", "Together these used 63 vCPU-minutes."]}}